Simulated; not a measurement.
{"formula": "YB6", "space_group": "Pm-3m", "property": "dilute substitutional solute", "of": {"solute": "Si"}, "method": {"name": "r²SCAN supercell, relaxed in a fixed cell and corrected for its strain", "program": "dft", "known_error": "In pure non-magnetic metals, plain r²SCAN missed 22 measured heats of solution by 0.13 eV on average and up to 0.5, 32 changes of volume by 0.6 Å³ and up to 3.8, with transition metals' the worst, and 18 bindings with a vacancy by 0.07 eV and up to 0.2, and all three heats at saturation were 0.3 to 0.7 eV too high; no compound was checked."}, "notes": ["One atom of Si took the place of one of Y or B in a supercell of 84 atoms that repeats every 10.0 Å, and the atoms were relaxed in the fixed cell. Each of two unlike sites was calculated."], "structure": {"cell": {"a": 4.089}, "sites": [["Y", "1a", 0, 0, 0], ["B", "6f", 0.1989, 0.5, 0.5]], "relaxed_in": "r²SCAN", "starting_structure": "a calculated one from the Materials Project"}, "values": {"replaces": "Y", "heat_of_solution_from_its_element_eV": 2.32, "chemical_potential_of_the_replaced_atom_for_that_heat_from_its_element_eV": -3.23, "heat_of_solution_at_saturation_eV": 2.43, "change_of_volume_Å3_per_solute_atom": 5.5, "strongest_binding_with_a_neighbouring_vacancy_that_is_not_rare_at_that_chemical_potential_eV": -0.14, "that_vacancy_is_of": "Y"}, "ground_state": {"method": "r²SCAN", "program": "dft", "energy_above_hull_meV_per_atom": 13, "magnetic_order": "none"}, "notes_on_the_results": {"notes": ["Its heat of solution on Y is 2.32 eV, counted from Si (space group Fd-3m). That is for the growth of the host that favours the solute most, with a chemical potential, counted from the element at 0 K, of −3.23 eV for Y, in equilibrium with solid YB₄ from the Materials Project and solid YB₁₂ from the Materials Project. The heat would be 3.38 eV on B, in the growth that favours each. At saturation the heat on Y is 2.43 eV, with chemical potentials, counted from the elements at 0 K, of −0.12 eV for Si and −3.23 eV for Y, in equilibrium with solid YB₄ from the Materials Project, solid YB₁₂ from the Materials Project and solid SiB₃ from the Materials Project. The higher the heat at saturation, the less dissolves.", "With the Si on Y, relaxing moves the nearest atoms: 24 B by between 0.01 Å inwards and 0.10 Å outwards. The Si ends 0.98 Å off the site, and as nearest neighbours has 4 B at 2.13 to 2.29 Å. By the cell's stress and the host's bulk modulus, each atom of Si would swell the crystal by 5.5 Å³, or 56% of a mean atom's volume. For the fixed cell's strain, 0.01 eV has been taken off its energy there. This state has no moments, and no run started with one on the solute.", "On B the Si would change the volume by +14.5 Å³, and has 5 B at 1.80 to 1.95 Å.", "Its binding energy with a vacancy of Y at 4.09 Å is −0.14 eV, so they repel. There the Si, which is on Y, moves 0.76 Å towards the empty site, which is 19% of the way. With other neighbours it is 1.51 eV for B at 3.00 Å. Each is counted from the solute and the vacancy in cells of their own, with every cell corrected for its strain. With the vacancy of B at 3.00 Å, the Si has gone 42% of the way to that site, and the pair might part more easily by leaving it there. A lone vacancy takes −0.85 eV on Y and 2.02 eV on B, in the growth for which the heat of solution is given. A kind that takes over 0.3 eV more than the cheapest is rare, and its binding doesn't count.", "No site between the atoms was calculated. Each cell was relaxed again after the Si, or a lone vacancy's neighbour, had been pushed 0.3 Å off its place, so that no symmetry could hold it. That lowered the cell's energy by 1.34 eV for the lone Si on Y, and the results above are for that form. A lower form may still have been missed. Zero-point motion and the entropy of vibrations are left out."]}, "run_times": {"this_property": ["Choice of a supercell: 4 s on 16 vCPUs (AMD EPYC).", "r²SCAN single point (7 atoms, 2,304 k-points): 11 s on 4 vCPUs (AMD EPYC).", "r²SCAN single point, 2 runs (7 atoms, 2,304 k-points): 24 s each on 4 vCPUs (AMD EPYC).", "r²SCAN single point, 7 runs (192 k-points): from 57 s to 3.2 min (both of those: 83 atoms) on 16 vCPUs (AMD EPYC), summing to 16 min.", "r²SCAN relaxation in a fixed cell, 18 runs (3×3×3 k-mesh): from 16 s (84 atoms, 4 steps) to 66 s (84 atoms, 8 steps) on 16 vCPUs (AMD EPYC), summing to 13 min.", "r²SCAN relaxation in a fixed cell (83 atoms, 3×3×3 k-mesh, 9 steps): 57 s on 16 vCPUs (AMD EPYC).", "Together these used 7.9 vCPU-hours.", "Its runs, timed or not, include those on the perfect crystal, but not any shared ones behind its elements' energies and its competing phases."]}}